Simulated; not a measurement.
{"formula": "Ti3AlO", "space_group": "Cmcm", "property": "optical response and colour of a metal", "method": {"name": "r²SCAN", "program": "dft", "known_error": "In our tests on 21 metals, its reflectance near 633 nm missed the measured one by 4 percentage points in the median, but by 19 to 28 in copper, TiN and AuAl₂, and in an earlier test by 38 in VN."}, "notes": ["The spectrum is that of independent particles, without local fields or spin–orbit coupling. The free electrons' damping isn't calculated, but taken as 0.1 eV. The transitions between bands are smeared by 0.1 eV, and their lifetimes, which would smooth peaks and dips, are left out.", "A reflectance is a flat surface's at normal incidence, and the colour is that of its mirror reflection in daylight. They and ε are means over polarisations. The film is free-standing and has that mean ε, and the sunlight is AM1.5G. The sphere is far smaller than the wavelength, and a value for a range is a mean over photon energy.", "The lowest plasmon is taken as the first energy at which ε₁ rises through zero with an ε₂ under 2, or under 5 if that zero is sharp. The strongest peak of energy loss can lie far higher. Over 8 eV ε₁ often grazes zero, so the plasmon can be many eV wide, and another zero could have counted. Its energy hasn't been tested against measurement."], "structure": {"cell": {"a": 3.018, "b": 10.685, "c": 8.498}, "sites": [["Ti", "4c", 0, 0.0327, 0.25], ["Ti", "8f", 0, 0.3693, 0.0288], ["Al", "4c", 0, 0.7474, 0.25], ["O", "4a", 0, 0, 0]], "relaxed_in": "r²SCAN", "starting_structure": "a calculated one from the Open Quantum Materials Database"}, "values": {"unscreened_plasma_energy_of_free_electrons_eV": 3.07, "least_unscreened_plasma_energy_over_polarisations_eV": 2.12, "polarisation_of_plasmon_and_onset": "along a", "lowest_plasmon_eV": 16.58, "interband_onset_eV": null, "reflectance_percent": {"450 nm": 50, "550 nm": 53, "633 nm": 52, "650 nm": 51}, "permittivity_at_633_nm": {"ε1": 3.8, "ε2": 21}, "interband_ε2": {"0.5 eV": 60, "0.75 eV": 43, "1 eV": 29, "1.25 eV": 24, "1.5 eV": 22, "2 eV": 21, "3 eV": 14, "5 eV": 7.1}, "colour_CIELAB": {"L*": 78, "a*": -1, "b*": 2, "C*": 3}, "sunlight_absorbed_by_an_opaque_piece_percent": 45, "daylight_through_a_10_nm_film_percent": 23, "width_of_hyperbolic_range_eV": 0.0, "absorption_of_a_small_sphere_in_water_um2_per_um3": {"400 to 700 nm": 15, "700 to 1350 nm": 5.8}, "mean_interband_ε2_from_800_to_2500_nm": 34}, "ground_state": {"method": "r²SCAN", "program": "dft", "energy_above_hull_meV_per_atom": 2, "magnetic_order": "none"}, "notes_on_the_results": {"notes": ["The free electrons' plasma energy is 3.07 eV (4.1 along a, 2.1 along b and 2.6 along c). The plasmon is given for light polarised along a, where the crystal conducts best. That polarisation's ε₁ first rises through zero at 1.33 eV, but with an ε₂ of 22 that is too damped to count as a plasmon. The lowest zero that is sharp, or has little loss, is the plasmon at 16.58 eV.", "For light polarised along a, the ε₂ of the transitions between bands is already over 1 at 0.3 eV, the lowest energy that is looked at, so no onset is given. A clear window, in which it stays under 1 just above the plasmon, is looked for only where the plasmon lies under 5 eV.", "At 633 nm, depending on the polarisation, it reflects 50% along a, 55% along b and 51% along c, a contrast of 5 points.", "The absorption of a small sphere of it in water has no strong, clear peak between 0.5 and 5 eV, but rises to 70 μm² per μm³ by 5 eV. The sphere's plasmon needs ε₁ near −3.5 and a small ε₂.", "From 2.63 eV to 4.15 eV, ε₁ is negative for one polarisation and positive for another, and that is the widest of several such stretches. But to count as hyperbolic it has to be larger in size than ε₂ in both, and no such range is 0.05 eV wide. Within that stretch it comes nearest at 3.20 eV, where ε is −3.4 + 13i along a, −3.7 + 15i along b and 1.9 + 13i along c."]}, "run_times": {"this_property": ["r²SCAN single point with independent-particle optics (10 atoms, 432 k-points, 73 empty bands): 45 min on 4 vCPUs (AMD EPYC)."]}}